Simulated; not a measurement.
{"formula": "La3Ge2", "space_group": "P4/mbm", "property": "magnetic ordering temperature, exchange couplings and magnons", "method": {"name": "r²SCAN linear response, with a classical Monte Carlo", "program": "The DFT code and UppASD 6.0.2"}, "notes": ["The spins are turned slightly, with all the electrons free to relax, and the energy is mapped on E = −Σ J e·e over pairs of unit vectors, so a positive J favours parallel spins.", "The response is on a k-mesh of 324 points, with 112 empty bands and a smearing of 0.1 eV.", "The Curie–Weiss temperature is much rougher than an ordering temperature, and can have the wrong sign where couplings compete.", "A coupling's neighbours are the number of such pairs that an atom of its first site has, on average.", "An element's sites are numbered as they come in the structure."], "caution": "Some of these results are doubtful; see the notes after them.", "values": {"curie_temperature_K": 54, "mean_field_temperature_K": 71, "curie_weiss_temperature_K": 69, "model_keeps_the_order": true, "magnon_bandwidth_meV": 253, "mean_spins_with_what_they_induce_μB": {"La1": 0.34, "La2": 0.22}, "chief_couplings": [{"pair": "La1–La2", "distance_Å": 3.72, "neighbours": 8, "J_meV": 2.74}, {"pair": "La1–La2", "distance_Å": 6.03, "neighbours": 8, "J_meV": 0.19}, {"pair": "La1–La2", "distance_Å": 7.34, "neighbours": 8, "J_meV": -0.19}, {"pair": "La2–La2", "distance_Å": 3.96, "neighbours": 1, "J_meV": 0.35}, {"pair": "La2–La2", "distance_Å": 4.47, "neighbours": 2, "J_meV": 1.87}, {"pair": "La2–La2", "distance_Å": 5.95, "neighbours": 2, "J_meV": -0.89}, {"pair": "La2–La2", "distance_Å": 5.97, "neighbours": 2, "J_meV": -0.44}, {"pair": "La1–La1", "distance_Å": 7.24, "neighbours": 8, "J_meV": -0.51}]}, "structure": {"cell": {"a": 8.053, "c": 4.469}, "sites": [["La", "2a", 0, 0, 0], ["La", "4h", 0.1739, 0.6739, 0.5], ["Ge", "4g", 0.3837, 0.8837, 0]], "relaxed_in": "r²SCAN", "starting_structure": "a calculated one from the Alexandria database"}, "ground_state": {"method": "r²SCAN", "program": "dft", "energy_above_hull_meV_per_atom": 68, "magnetic_order": "ferromagnetic", "kind_of_order_is_decided_in_this_method": false}, "notes_on_the_results": {"notes": ["No d or f shell in it has a moment of over 0.25 μB, so the model takes the atoms with the largest moments for its spins. Such moments needn't act as rigid spins, so its temperatures may be far off.", "In this calculation it is a metal.", "All of one atom's couplings add up to: La1 +22.4, La2 +15.8 meV. The model fades them out between 7 and 14 Å, and each sum is of the faded ones, though the chief couplings are given whole.", "In the model this order is stable against every small turn, so no spiral, canting or other order lies lower.", "Moments this small change their size as they turn, which the model leaves out, so the temperatures may be wrong by a factor of two or more.", "The magnons are from linear spin-wave theory without anisotropy, and the stiffness D of ħω = Dq² is 478 meV Å², the geometric mean of three principal values that run from 250 to 660. That is an exchange stiffness A of 1.0 pJ/m. But the long waves depend too much on distant couplings for that to be given as a value. The higher magnons would be broadened by the electrons' spin flips. The model holds these small moments at a fixed size, so its magnons may be far off.", "The remaining notes are on the crystal's structure and ground state.", "The magnetic order is undecided, since a rougher run with opposed spins, which are slight within the atomic spheres, ended near or below parallel spins and wasn't followed up. DFT often gives a metal weak moments that the real one lacks, so this one's may not be real."]}, "run_times": {"this_property": ["r²SCAN single point (10 atoms, 48 k-points, spin-polarised, light settings): 11 s on 4 vCPUs (Intel Xeon).", "r²SCAN single point with exchange couplings (10 atoms, 324 k-points, spin-polarised): 23 min on 16 vCPUs (AMD EPYC).", "UppASD, classical Heisenberg Monte Carlo temperature scan with the model's ground state and spin waves (6 spins and 686 couplings per cell, supercells of some thousands of spins): 38 s on 16 vCPUs (AMD EPYC).", "Together these used 6.4 vCPU-hours."]}}